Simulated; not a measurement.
{"property": "capture of carriers at a defect's level", "host": "α-Al₂O₃", "formula": "Al2O3", "space_group": "R-3c", "defect": "N on a site of O next to an interstitial H", "symbol": "N_O–H_i", "level": "(+3/+2)", "method": "Every value is calculated by DFT, and not measured, in our plane-wave PAW DFT code. Each is under its method's name: the screened hybrid HSE06; DD-r²SCAN, which is r²SCAN with a share of 1/ε∞ = 0.322 of unscreened exact exchange; the middle-range hybrid HISS; or plain r²SCAN, whose gap is too narrow. The cell has 190 sites, on r²SCAN's lattice, with one mean-value k-point and smooth cutoffs centred on 510 eV (HSE06 and HISS) and 540 eV (DD-r²SCAN and r²SCAN). Each charge's start came from a search of many sites, shapes and spins in r²SCAN and HSE06, on an earlier build. HSE06 relaxed those starts. To find two states that a downhill path joins, one charge's structure is then given the other charge and relaxed. Each method relaxed both states at those spins, and followed each along the line through the minima, with closed shells kept unpolarised. Lower electronic states were searched for at both minima's structures, and not at the other points. The points take a looser SCF tolerance than the default, which moved a test's energy by under 0.2 meV. Where the carrier leaves its orbital on the defect, the difference of the two curves is extended as a straight line. Levels have Kumagai and Oba's correction (Phys. Rev. B 89, 195205), and count from that method's own band edges. The ions beyond the cell are added, as a second vibration that a point charge displaces, to the relaxation energies, Huang–Rhys factors, light, barriers and cross-sections. Cross-sections follow Alkauskas, Yan and Van de Walle (Phys. Rev. B 90, 075202), on each method's anharmonic curves. All take HSE06's electron–phonon coupling with the bands within 26 meV of the edge, uncorrected for the cell's charge, and a point charge's Sommerfeld factor at HSE06's harmonic mean mass. That analysis is by our own code. There is no spin–orbit coupling, dispersion term, vibrational entropy or narrowing of the gap by vibrations.", "lab_check": {"result": "This kind missed most of the marks that were set before it was compared with measurements. Only its levels passed. The figures are HSE06's, mostly for Si, Ge and GaN, and no gate oxide or silicon nitride was checked.", "levels": "Passed in HSE06 and DD-r²SCAN, and missed in the other two. 55 of 57 were found, and missed by 0.13 eV on average (10% of the gap), and by up to 0.67. DD-r²SCAN's missed by 0.13, HISS's by 0.18 and r²SCAN's by 0.28. Differences within a host missed by 0.14 eV, which is 90% of their mean size, though those over 0.2 eV had the right sign in 93% of pairs. The only three in oxides (Ga₂O₃ and ZnO) were all about 0.4 eV too shallow (34 to 71% of their depth). HSE06's gaps of GaN and AlN are 8% too narrow, and the other hybrids' 5 to 16% too wide. Oxides' gaps may be further off.", "relaxation_energies": "Missed. 20 were too large by 0.17 eV on average (53% of the measured mean), as an offset and not a factor, and the other hybrids' were larger still. In GaN about 0.07 eV of that comes from how the measured ones are defined. Changes within a host were good to 28%, and those over 0.1 eV had the right sign in 96% of pairs. Ten phonon energies were 37% too low, largely as they leave out the ions beyond the cell.", "light": "Missed. All 16 energies were too low, by 0.45 eV on average (17%; DD-r²SCAN's missed by 12% and HISS's by 11%) and by up to 1.3 in ZnO, though changes over 0.2 eV within a host all had the right sign. Ten widths in GaN were within 11% on average, but their order was unreliable.", "cross_sections": "Missed badly. 30 of 44 got a value. The 16 that release under three times their relaxation energy were off by a median factor of 10, and by up to 10⁵. The other 14 were off by a median factor of about 6,000, and by up to 10¹⁰ or more, nearly all too low, as were all 7 at attractive centres.", "barriers": "Missed. The cross-sections' own had a value for only 11, which missed by 0.02 eV on average, or as much as their size. Of the 16 classical barriers on the curves, 8 were under 0.1 eV, and the rest were 0.12 to 2.3 eV. So a high barrier or a small cross-section here doesn't show that the real capture is slow."}, "known_error": "A random sample, of 69 levels of 25 defects, was repeated in HSE06 in a cell about twice as large, at one k-point. In gaps over 2 eV the levels moved by 0.3% of the gap on average, the relaxation energies by 1.5% of their mean and the barriers by 5% of theirs. In narrower gaps those were 1.3%, 7% and 27%, the last mostly in a few cases. Cross-sections typically moved under twofold, but at worst by over 10⁵ (in Ge). By the later, fuller set of those repeats, about one in nine distances between the minima, and one in seven Huang–Rhys factors, moved by 10% or more. Searching 26 crossings in all coordinates changed their barriers by about 20% of their mean, and lowered 5 by over 0.1 eV. In a small cell, VASP's HSE06 repeated 172 sums of the two relaxation energies to 0.3% of their mean in the wider gaps, and to 0.5% in the narrower. In one more it ended in another electronic state, and was 55% higher. A barrier that rests on an extended curve is rough. Searching 61 defects again, with three times the random moves, found a lower state at 7 of their 183 stable charges (4%).", "definitions": "Q is the mass-weighted distance along the straight line from the higher charge's minimum (x = 0) to the lower's (x = 1). A charge's relaxation energy is its energy at the other's structure above its own minimum. Its phonon energy is from the cell's curvature along Q about that minimum, and its Huang–Rhys factor counts the phonons in its relaxation. A barrier on the curves is the least classical energy at which the two states meet, with the carrier at its band's edge. Tunnelling or a crossing off the line can make a real activation energy far lower, and a repulsive centre's field adds to it. Marcus's is (released − λ)²/4λ, for the mean relaxation energy λ, where the two are within twofold. A capture is inverted if it releases more than the final charge's relaxation energy. Light's energies are vertical ones, between the level and that band's edge. They're given where they lie in the gap and both charges keep the carrier on the defect, and don't show that it glows. A width is at half height, for a Gaussian. It takes one vibration along the line for all those in the cell, and so is narrower than they would give wherever soft and stiff ones both take part. A cross-section is for direct capture by many phonons alone, into one final structure, and is the coefficient over √(3kT/m), with the density-of-states mass. It leaves out capture through excited or hydrogen-like states, other vibrations, Auger capture and light, so a real one can be far larger. The carrier is taken to be in its band, though many oxides trap holes by themselves. A host's atom between the sites, with an empty site beside it, has sometimes just swung aside by about 1 Å, with its bonds whole. A small v is a vacancy.", "notes_with_values_in_HSE06_unless_they_name_another_method": ["Some of these results are doubtful; see the notes after them."], "band_gap_eV": {"HSE06": 8.11, "DD-r²SCAN": 10.15, "HISS": 9.45, "r²SCAN": 7.15}, "level_above_valence_band_eV": {"HSE06": -0.01, "DD-r²SCAN": 0.97, "HISS": 0.49, "r²SCAN": -0.71}, "distance_between_the_minima_u½Å": {"HSE06": 2.02, "DD-r²SCAN": 2.16, "HISS": 2.14, "r²SCAN": 1.85}, "longest_move_of_an_atom_Å": {"HSE06": 0.53, "DD-r²SCAN": 0.55, "HISS": 0.54, "r²SCAN": 0.49}, "part_of_each_relaxation_energy_from_ions_beyond_the_cell_eV": 0.39, "states": [{"charge": 3, "net_spin_μB": 1, "structure_in_HSE06": "One N lies 0.95 Å from a 4-fold site of O, with 1 H at 1.05 Å, 1 O at 1.39 Å and 3 Al at 2.15 to 2.24 Å. One H lies between the sites, with 1 N at 1.05 Å and 1 O at 1.58 Å. Those two atoms are 1.05 Å apart. Of the host's other atoms, these have drawn apart: O–Al from 1.97 to 2.74 Å.", "relaxation_is_a_rough_one_from_an_extended_curve_in": "HSE06, DD-r²SCAN, HISS and r²SCAN", "relaxation_energy_eV": {"HSE06": 1.61, "DD-r²SCAN": 1.86, "HISS": 1.85, "r²SCAN": 1.27}, "phonon_energy_meV": {"HSE06": 57, "DD-r²SCAN": 59, "HISS": 58, "r²SCAN": 52}, "Huang_Rhys_factor": {"HSE06": 25.0, "DD-r²SCAN": 29.0, "HISS": 29.0, "r²SCAN": 20.0}}, {"charge": 2, "net_spin_μB": 0, "structure_in_HSE06": "One N lies 0.59 Å from a 4-fold site of O, with 1 H at 1.03 Å, 1 O at 1.52 Å and 3 Al at 1.98 to 2.17 Å. One H lies between the sites, with 1 N at 1.03 Å, 3 O at 1.78 to 1.92 Å and 2 Al at 1.99 to 2.02 Å. Those two atoms are 1.03 Å apart. Of the host's other atoms, these have drawn apart: O–Al from 1.97 to 2.84 Å.", "relaxation_energy_eV": {"HSE06": 2.15, "DD-r²SCAN": 2.39, "HISS": 2.37, "r²SCAN": 1.89}, "phonon_energy_meV": {"HSE06": 64, "DD-r²SCAN": 64, "HISS": 64, "r²SCAN": 63}, "Huang_Rhys_factor": {"HSE06": 31.0, "DD-r²SCAN": 35.0, "HISS": 34.0, "r²SCAN": 27.0}}], "electron_capture": {"reaction": "N_O–H_i(+3) + e⁻ → N_O–H_i(+2)", "centre": "attractive", "energy_released_eV": {"HSE06": 8.13, "DD-r²SCAN": 9.17, "HISS": 8.95, "r²SCAN": 7.86}, "barrier_on_the_curves_eV": {"HSE06": "over 2.5", "DD-r²SCAN": "over 2.5", "HISS": "over 2.5", "r²SCAN": "over 2.5"}, "Marcus's_barrier_eV": {"HSE06": "over 2.5", "DD-r²SCAN": "over 2.5", "HISS": "over 2.5", "r²SCAN": "over 2.5"}, "emitted_light_eV": {"HSE06": 5.98, "DD-r²SCAN": 6.79, "HISS": 6.58, "r²SCAN": 5.97}, "its_width_at_0_K_eV": {"HSE06": 0.92, "DD-r²SCAN": 0.94, "HISS": 0.94, "r²SCAN": 0.92}, "doubts_on_the_cross_section": "In HSE06 the capture releases over three times its relaxation energy, where one vibration gives far too little, and other routes usually take over. The coupling along the line is very weak, as it is where symmetry forbids it, so other vibrations, or a band just past the edge, may carry the capture. An attractive centre often captures much faster through its hydrogen-like states.", "direct_multiphonon_cross_section_at_300_K_cm²": {"HSE06": "under 1e-24", "DD-r²SCAN": "under 1e-24", "HISS": "under 1e-24", "r²SCAN": "under 1e-24"}, "in_HSE06": {"coupling_eV_per_u½Å": 0.0016, "coupling_taken_at": "N_O–H_i(+3)", "Sommerfeld_factor_at_300_K": 30.0}}, "hole_capture": {"reaction": "N_O–H_i(+2) + h⁺ → N_O–H_i(+3)", "centre": "repulsive", "energy_released_eV": {"HSE06": -0.01, "DD-r²SCAN": 0.97, "HISS": 0.49, "r²SCAN": -0.71}, "Marcus's_barrier_eV": {"HSE06": 0.48, "DD-r²SCAN": 0.16, "HISS": 0.31, "r²SCAN": 0.83}, "absorbed_light_that_frees_the_carrier_eV": {"HSE06": 2.14, "DD-r²SCAN": 3.36, "HISS": 2.86, "r²SCAN": 1.18}, "doubts_on_the_cross_section": "A point charge overstates the repulsion of so heavy or weakly screened a carrier.", "direct_multiphonon_cross_section_at_300_K_cm²": {"HSE06": "under 1e-24", "DD-r²SCAN": 3.7e-21, "HISS": 6.3e-24, "r²SCAN": "under 1e-24"}, "in_HSE06": {"coupling_eV_per_u½Å": 0.064, "coupling_taken_at": "N_O–H_i(+3)", "Sommerfeld_factor_at_300_K": 5.9e-06}}, "agreement_between_methods": {"the_level_lies": {"outside the gap": "HSE06 and r²SCAN", "in the gap's lower half": "DD-r²SCAN and HISS"}, "the_lower_barrier_on_the_curves_is": {"the hole's": "HSE06, DD-r²SCAN, HISS and r²SCAN"}, "the_electron's_capture_is": {"inverted": "HSE06, DD-r²SCAN, HISS and r²SCAN"}, "the_hole's_capture_is": {"not inverted": "HSE06, DD-r²SCAN, HISS and r²SCAN"}, "range_of_λ_among_the_hybrids_as_percent_of_its_mean": 12}, "atoms_in_HSE06": {"orbital_that_takes_the_carrier": "By Löwdin's projections at x = 0.4 and one k-point, which can make like atoms differ, it has 48% on N1 (mostly p), 19% on O3 (mostly p), 7% on O1 (mostly p) and 5% on O5 (mostly p), and 2% on the half of the atoms that is furthest from the defect.", "bonds_and_near_distances_that_change_most_Å_from_+3_to_+2": ["N1–O3 2.22 → 2.50", "O2–H1 1.578 → 1.822", "Al1–N1 2.195 → 1.976", "O1–N1 1.386 → 1.516", "O1–Al4 2.222 → 2.123", "Al2–N1 2.147 → 2.058", "Al3–N1 2.243 → 2.168"], "columns": "atom | place at x = 0, in Å from the defect's middle | move to x = 1, in Å | moments at x = 0 and 1, in μB | Bader charges likewise", "nearest_atoms": ["N1 | 0.42 -0.32 -0.01 | 0.19 -0.03 -0.31 | 0.52 0.00 | -0.69 -1.16", "H1 | -0.42 0.32 0.01 | 0.50 0.17 -0.05 | 0.01 0.00 | 0.52 0.47", "O1 | 0.24 -1.22 1.03 | -0.01 0.02 -0.15 | 0.09 0.00 | -1.03 -1.12", "O2 | -1.39 1.29 -0.77 | 0.01 0.02 0.01 | 0.00 0.00 | -1.69 -1.71", "O3 | 0.29 1.31 1.50 | 0.01 0.02 0.02 | 0.19 0.00 | -1.57 -1.71", "Al1 | -0.85 -0.20 -1.80 | 0.05 -0.03 0.10 | 0.02 0.00 | 2.58 2.58", "Al2 | 2.02 -1.61 0.61 | -0.02 0.05 -0.01 | 0.01 0.00 | 2.58 2.58", "Al3 | 1.87 1.37 0.25 | -0.01 -0.04 0.00 | 0.01 0.00 | 2.57 2.58", "O4 | -2.23 -0.05 1.41 | -0.03 0.00 0.00 | 0.00 0.00 | -1.71 -1.72", "O5 | -1.57 -1.57 -0.80 | -0.05 -0.03 0.00 | 0.04 0.00 | -1.69 -1.72", "Al4 | -0.65 -2.97 0.00 | 0.02 0.04 0.00 | 0.01 0.00 | 2.59 2.59"]}, "curves_in_HSE06": {"columns": "x | Q in u½Å | the cell's energy in eV above its own minimum, of N_O–H_i(+3) | of N_O–H_i(+2). Brackets mark a point that the curve leaves out, as one charge's electrons are changing their state there or before it, and a dash one that wasn't obtained.", "points": ["-1.15 | -2.32 | 2.596 | 8.398", "-0.86 | -1.73 | 1.406 | 6.218", "-0.58 | -1.17 | 0.617 | 4.446", "-0.31 | -0.63 | 0.169 | 3.038", "0.00 | 0.00 | 0.000 | 1.759", "0.20 | 0.40 | 0.060 | 1.132", "0.40 | 0.81 | 0.221 | 0.645", "0.60 | 1.21 | 0.449 | 0.293", "0.80 | 1.61 | (0.682) | 0.076", "1.00 | 2.02 | (0.758) | 0.000", "1.27 | 2.57 | (0.899) | 0.158", "1.53 | 3.08 | (1.346) | 0.624", "1.77 | 3.58 | (2.128) | 1.427", "2.02 | 4.07 | (3.314) | 2.634"]}, "host_crystal": {"primitive_cell_Å": ["-4.7596 0.0000 0.0000", "2.3798 -4.1219 0.0000", "-2.3798 1.3740 4.3321"], "supercell_matrix": [[-2, -3, -1], [0, 2, -1], [3, 0, -1]], "nearest_image_Å": 12.7, "means_over_directions_in_r²SCAN": {"optical_permittivity": 3.1, "static_permittivity": 10.1, "mean_longitudinal_optical_phonon_meV": 108}, "masses_of_one_band_and_valley_in_HSE06": {"electron": {"density_of_states": 0.38, "harmonic_mean": 0.38}, "hole": {"density_of_states": 2.1, "harmonic_mean": 0.9}}}, "notes_on_the_results": {"notes_with_values_in_HSE06_unless_they_name_another_method": ["This N_O–H_i(+3) lies 0.66 eV above the lowest that was found at that charge, and so is metastable. The level between the two charges' lowest states is at 0.65 eV from the valence band's edge.", "N_O–H_i(+3) is never the lowest charge (a negative U), by at least 0.00 eV: +4 and +2 are equal at 0.65 eV from the valence band's edge.", "The search for starts, in HSE06 or r²SCAN, met a state well under its own lowest N_O–H_i(+3), at this charge or another, in which the host had rearranged further or another defect had formed. That state wasn't taken as a start.", "The search for starts, in HSE06 or r²SCAN, met a state a little under its own lowest N_O–H_i(+2), at this charge or another, in which the host had rearranged further or another defect had formed. That state wasn't taken as a start.", "In the search for starts this pair at +3 and +2 lay above its separated parts at every Fermi level, so there it isn't bound, and would last only while they can't move.", "In HSE06 and r²SCAN the level lies outside the gap, so one of the two charges would give up its carrier to a band."]}, "run_times": ["HSE06 relaxation and search for lower electronic states in our DFT code, 4 runs (191 atoms): 22 to 43 s each on one H100.", "HSE06 in our DFT code: both charges' relaxations, the points of both curves, and the searches for lower electronic states (191 atoms): 236 s on one H100.", "HSE06 relaxation of the perfect supercell, and band edges in the primitive cell, in our DFT code (190 atoms): 22 s on one H200.", "HSE06 electron–phonon couplings with the band edges in our DFT code (191 atoms): 83 s on one H100.", "DD-r²SCAN in our DFT code: both charges' relaxations, the points of both curves, and the searches for lower electronic states (191 atoms): 286 s on one H100.", "DD-r²SCAN relaxation of the perfect supercell, and band edges in the primitive cell, in our DFT code (190 atoms): 14 s on one H200.", "HISS in our DFT code: both charges' relaxations, the points of both curves, and the searches for lower electronic states (191 atoms): 220 s on one H100.", "HISS relaxation of the perfect supercell, and band edges in the primitive cell, in our DFT code (190 atoms): 28 s on one H200.", "r²SCAN in our DFT code: both charges' relaxations, the points of both curves, and the searches for lower electronic states (191 atoms): 667 s on 32 vCPUs (AMD EPYC 9755).", "r²SCAN relaxation of the perfect supercell, and band edges in the primitive cell, in our DFT code (190 atoms): 12 s on 32 vCPUs (AMD EPYC)."]}